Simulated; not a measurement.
{"formula": "Ta2NbW3Mo6", "space_group": "Immm", "property": "surface energy and work function", "of": {"face": "(0 1 1)", "termination": "half a plane of Nb, with Mo at 0.48 Å beneath it as cut"}, "method": {"name": "r²SCAN on a slab", "program": "dft", "known_error": "In our r²SCAN tests, work functions were 0.2 eV too low on average and up to 0.7 (37 faces of 16 crystals), and five elements' mean surface energies within 21% of measurement; compounds' are untested."}, "notes": ["The surface stress is rough: in our test on one face of a metal, it went from 0.8 to 1.9 N/m with the mesh and the thickness.", "The cut leaves half of one plane on each side, and a face that ends in a whole plane can have very different values.", "The cut breaks 17.8 W–Mo (2.76 to 2.77 Å), 14.9 Mo–Mo (3.18 to 3.19 Å), 11.9 Nb–Mo (2.76 Å), 8.9 Nb–W (3.19 Å), 5.9 Ta–Mo (2.76 Å) and 5.9 Ta–W (3.19 Å) bonds per nm², for the two new faces together.", "The slab is bare and stoichiometric. A learned potential (PET-OMat) chose its cut and starting positions, from which r²SCAN relaxed it. A reconstruction may have been missed, and no other thickness was tried.", "The values leave out spin–orbit coupling."], "values": {"surface_energy_J_per_m2": 3.51, "work_function_eV": 3.76, "tensile_surface_stress_averaged_over_directions_N_per_m": 3.0, "outer_atoms_move_out_from_slab_middle_A": {"Nb": -0.2}}, "structure": {"cell": {"a": 4.505, "b": 6.377, "c": 13.514}, "sites": [["Ta", "4i", 0, 0, 0.3335], ["Nb", "2a", 0, 0, 0], ["W", "2d", 0.5, 0, 0.5], ["W", "4j", 0.5, 0, 0.1675], ["Mo", "4h", 0, 0.2506, 0.5], ["Mo", "8l", 0, 0.2497, 0.1665]], "relaxed_in": "r²SCAN", "starting_structure": "a calculated one from the Alexandria database", "slab": {"atoms": 48, "thickness_A": 11.5, "surface_cell": {"a": 7.8, "b": 9.01, "gamma": 106.8}}}, "ground_state": {"method": "r²SCAN", "program": "dft", "energy_above_hull_meV_per_atom": 3, "magnetic_order": "none"}, "notes_on_the_results": {"notes": ["Another cut of this face gives 3.53 J/m², as the mean of its two sides."]}, "run_times": {"this_property": ["The learned potential PET-OMat, first guess at the structure, which DFT may not use (12 atoms): 8 s on 4 vCPUs (Intel Xeon).", "The learned potential PET-OMat, screening and relaxations of candidate slabs, 3 runs (at most 112 atoms): from 19 s (1 face) to 3.5 min (15 faces) on 16 vCPUs, summing to 4.4 min.", "r²SCAN relaxation in a fixed cell, 4 runs (cell with vacuum): from 21 s (24 atoms, 48 k-points, 6 steps) to 1.8 min (48 atoms, 20 k-points, 5 steps) on 16 vCPUs, summing to 4.9 min.", "r²SCAN single point, 8 runs: from 23 s (24 atoms, 108 k-points, cell with vacuum) to 3.7 min (48 atoms, 42 k-points, cell with vacuum) on 16 vCPUs, summing to 9.5 min.", "Together these used 5.0 vCPU-hours.", "These runs were for 4 cuts of its faces together."]}}